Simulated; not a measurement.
{"film": "amorphous In–Ga oxide (In:Ga = 3:1)", "defect": "one N in place of an O", "series": "N atoms in place of O in amorphous In–Ga oxide (In:Ga = 3:1), from site to site", "method": "Plane-wave PAW DFT in our DFT code, at the one k-point (¼, ¼, ¼) and at the film's own fixed lattice. r²SCAN found the structures, with the middle of a smooth cutoff at 330 eV in the searches and then at 540 eV. HSE06, DD-PBE0 and HISS are single points at those structures, at 510 eV. DD-PBE0 has 1/ε∞ = 0.255 of exact exchange, by the film's calculated ε∞, and HISS is a double range-separated hybrid. An even number of electrons was relaxed without spin, and then tested for a lower magnetic state in r²SCAN, but not in the hybrids. \"HSE06, relaxed\" is no single point, but has each structure converged again in HSE06. At each charge DFT relaxed starting structures about the site. Where a first round of those gave a form of the wanted sort, with an even number of electrons, a learned potential proposed more. The lowest form of that sort was taken, which needn't be the lowest in the cell. Where hops were searched, it then settled, step by step, into any lower minimum that it reaches with its charge kept, either over less than 0.2 eV or, if that minimum is no hop away, by a way no higher than its lowest hop. The film wasn't annealed about it. At −1 it's the ion N³⁻ at the chosen O's site, or within 2.5 Å of it. At 0 that N has one hole, and at +1 it's bonded to a neighbouring O, wherever the two then lie. A lone N with two holes, or one that is bonded to several O, wasn't searched. A single hole counts as trapped if two atoms have at least 0.45 of its spin in r²SCAN, by Hirshfeld's moments. r²SCAN tends to spread a hole, and to distort the film too little about it. It may find none where a hybrid would, and the hybrids' single points may bind one too weakly. That, or a missed form, would make the correlation energy U too low. A formation energy has the Fermi level at the same method's conduction edge, counts N from ½N₂ and O from ½O₂ at rest, and has Kumagai and Oba's correction for a charge's images. A level (q/q′) is the Fermi level at which those charges' lowest forms tie. Unless they say otherwise, levels are counted from the same method's conduction edge in the perfect cell, with its atoms at rest, so a positive one is in the band. The valence edge is that cell's highest filled level, and a level under it means that the holes would rather be in the band. Two charges' forms may lie at different places, and what is calculated from both then includes the energy of that move. The edges are from a 2×2×2 mesh through Γ. Electrons that spread over more than a quarter of the atoms are the band's, and give no value. Atoms' charges and spins, lengths and harmonic wavenumbers are r²SCAN's, the last with all but the defect's own atoms held. A free energy adds the ideal gases, those atoms' modes and an O₂'s spin states, less the chosen O's three modes for each O of the film that those atoms include or replace, and no other change in the film's vibrations or edges. To see whether the glass itself had relaxed, each of r²SCAN's forms was undone and relaxed, which can miss a gain. A form one hop away wasn't, and may include one. It's the end of a hop that was recorded, and others may end lower. In, Ga and Zn count as bonded to O, F or N within 2.65, 2.35 and 2.5 Å, and to Cl within 0.35 more. Two anions are bonded within 2.1 Å, or 2.3 with Cl. A metal's count of O leaves out an added O₂. Its bond to O is broken or made if it passes that length by 0.15 Å on both sides. Coordinates are in Å from the middle of the defect's anions, or from the O that has most of a lone hole, as are a form's distances to the chosen site and to other forms. The film's change leaves out any atom that is added or taken out, with its bonds.", "film's_making": "The film is modelled by 8 cubic, periodic and stoichiometric cells of 180 atoms, with no surface and no hydrogen of their own. A learned potential cooled each from a melt, at 10 K/ps from 1,900 to 700 K, at no pressure. r²SCAN relaxed the cells to zero pressure, though a cube keeps a shear stress of about 1 GPa, and aged them: it put a vacancy (neutral, and +2) or a proton at each O, or a hydride beside each metal atom, relaxed, undid that and relaxed again, and kept any form that was over 0.04 eV lower with no O–O or metal–metal bond. A wider search can still find lower ones. A sputtered or ALD film isn't made so, and its structure may differ.", "known_errors": "At 30 sites of ten such defects in three compositions, r²SCAN's search was repeated with up to twice the starts and other random shakes. Of their 55 forms, 51 kept their energy within 0.05 eV. The other four differed by 0.3 to 0.5 eV (20 to 35% of r²SCAN's mean gap), two each way, so a search can miss a lower form. In cells four times as large, relaxed again in r²SCAN at the lower cutoff and with no new search, 55 formation energies moved by 0.13 eV, and 39 levels by 0.12 (root mean squares; both about 9% of that gap). Those of charged added O, of two holes and of two trapped electrons moved by up to 0.5. At the same structures, 16 r²SCAN levels differed in VASP by 0.04 eV, and 47 formation energies by 0.08 (root mean squares; 3 and 6% of that gap). From each method's conduction edge, 27 two-electron levels of added O, and of N, F or Cl in an O's place, lay on average 0.60 eV higher in r²SCAN than in the RPA with G₀W₀'s edge, and 0.42 higher in HSE06 (20 and 14% of G₀W₀'s gap). DD-PBE0's and HISS's differed from the RPA's by 2 and 4% of it (root mean squares).", "lab_check": "No energy or level of this defect in an amorphous film was compared with a measurement, so those and their trends with composition are unchecked. In crystals, the enthalpies of making Zn₃N₂, GaN and InN from their metals' oxides and N₂, with O₂ given off, were compared with measured ones, at 298 K and with r²SCAN's harmonic modes. HSE06's were 8% too low (0.39 eV for each N; a root mean square), which misses our bar of 0.2 eV, DD-PBE0's 8%, r²SCAN's 6% and HISS's 3%. HSE06's changes between metals were off by 22% of the measured changes, within our bar of 50%. In crystalline ZnO, the (0/−1) level's depth under the conduction edge was compared with a measured optical threshold. HSE06's was 45% too shallow (0.95 eV), which misses our bar of 0.3 eV, r²SCAN's 72%, DD-PBE0's 30% and HISS's 27%, though a threshold can overstate a level's depth. There HSE06 puts most of the neutral form's hole on N, as is observed. The level's change between oxides is unchecked. HSE06's gap of amorphous InGaZnO₄ is 21% under measured ones, and DD-PBE0's and HISS's are 8 to 9% over.", "cell": {"atoms": "In54 Ga18 O108", "side_Å": 13.28, "film's_density_g/cm³": 6.51}, "site": "cell 6, site 172 (In3Ga), an O that was chosen at random, apart from its cell's others", "that_O_in_the_perfect_film": {"its_metals_(and_how_many_O_each_has)": "Ga at 1.97 Å (6 O), In at 2.12 Å (6 O), In at 2.19 Å (6 O), In at 2.32 Å (6 O)", "Bader_charge_e": -1.3, "electron's_potential_energy_over_the_mean_at_O_eV": 0.42, "atoms_within_3.5_Å_of_it_xyz": "O 0.00 0.00 0.00; Ga -0.84 1.45 -1.03; In 0.01 -1.48 -1.52; In -1.55 -0.85 1.29; In 0.90 1.29 1.70; O -2.48 0.94 0.06; O -0.95 0.23 -2.51; O 1.73 -0.60 2.04; O -0.47 2.74 0.42; O -0.96 0.87 2.54; O -0.94 -2.73 0.08; O 2.26 2.19 0.54; O 0.68 2.36 -2.05; O 1.70 -0.85 -2.60; In 3.19 -0.98 0.69"}, "cell's_gap_eV": {"r²SCAN": 1.39, "HSE06": 2.37, "DD-PBE0": 3.1, "HISS": 3.29, "HSE06, relaxed": 2.41}, "calculated_static_permittivity_in_the_correction": 15.0, "charges": [{"charge": "+1", "starting_structures": "33", "it_is": "N bonded to an O", "bonds": ["O–N at 1.592 Å"], "its_anions": [{"atom": "O", "its_metals_(and_how_many_O_each_has)": "In at 2.12 Å (5 O), In at 2.21 Å (5 O), In at 2.32 Å (5 O)", "Bader_charge_e": -0.92}, {"atom": "N", "its_metals_(and_how_many_O_each_has)": "In at 2.19 Å (5 O), In at 2.19 Å (5 O), In at 2.32 Å (5 O)", "Bader_charge_e": -0.91}], "from_the_chosen_site_Å": 1.44, "film's_change": {"furthest_move": "O by 0.54 Å", "move_over_0.5_Å": "1 O"}, "atoms_within_3.5_Å_xyz": "O 0.52 -0.15 0.58; N -0.52 0.15 -0.58; In 0.00 1.99 0.73; In 2.33 -0.47 -0.47; In -2.43 -0.40 0.33; In -0.72 -1.09 -2.38; O -1.79 1.38 1.61; In 0.08 -1.02 2.68; O 1.62 -2.36 -0.87; O -1.75 -1.53 1.98; O 1.43 2.66 -0.51; O -1.81 -2.42 -0.88; Ga -1.73 2.06 -2.08", "its_own_atoms'_wavenumbers_cm⁻¹": [694, 529, 472, 450, 349, 236], "highest_filled_Kohn–Sham_level,_where_it's_over_the_valence_edge_and_lies_at_the_defect,_from_the_conduction_edge_eV": {"r²SCAN": -0.89, "HSE06": -1.77, "DD-PBE0": -2.51, "HISS": -2.64, "HSE06, relaxed": -1.67}, "formation_energy_eV": {"r²SCAN": 5.17, "HSE06": 5.28, "DD-PBE0": 5.62, "HISS": 5.94, "HSE06, relaxed": 5.28}, "of_which_the_images'_correction_in_r²SCAN_eV": 0.11, "to_add_for_a_free_energy_eV": {"against": "1 bar of N₂ and 0.2 bar of O₂", "100 °C": -0.09}}, {"charge": "0", "starting_structures": "7, of which 1 shared their charge with a band, or had no bond to hold it", "its_anions": [{"atom": "N", "its_metals_(and_how_many_O_each_has)": "Ga at 2.05 Å (5 O), In at 2.12 Å (5 O), In at 2.15 Å (5 O), In at 2.39 Å (5 O)", "Bader_charge_e": -1.19, "spin": 0.67}], "atoms_with_at_least_0.1_of_the_hole's_spin": [{"atom": "N", "its_metals_(and_how_many_O_each_has)": "Ga at 2.05 Å (5 O), In at 2.12 Å (5 O), In at 2.15 Å (5 O), In at 2.39 Å (5 O)", "Bader_charge_e": -1.19, "spin": 0.67, "is_the_defect's_own_atom": true}], "from_the_chosen_site_Å": 0.08, "film's_change": {"furthest_move": "O by 0.13 Å"}, "atoms_within_3.5_Å_xyz": "N 0.00 0.00 0.00; Ga -0.76 1.56 -1.08; In 0.06 -1.45 -1.55; In -1.49 -0.84 1.31; In 0.91 1.41 1.69; O -2.40 1.04 0.00; O 1.70 -0.53 1.93; O -0.90 0.31 -2.54; O -0.92 0.94 2.56; O -0.43 2.84 0.40; O -0.93 -2.79 0.08; O 2.30 2.24 0.50; O 1.74 -0.80 -2.66; O 0.76 2.45 -2.09; In 3.23 -0.91 0.65", "formation_energy_eV": {"r²SCAN": 4.87, "HSE06": 4.92, "DD-PBE0": 4.93, "HISS": 5.05, "HSE06, relaxed": 4.92}}, {"charge": "−1", "starting_structures": "25", "it_is": "a nitride ion", "its_anions": [{"atom": "N", "its_metals_(and_how_many_O_each_has)": "Ga at 1.94 Å (4 O), In at 2.09 Å (5 O), In at 2.14 Å (5 O), In at 2.23 Å (5 O)", "Bader_charge_e": -1.55}], "from_the_chosen_site_Å": 0.04, "film's_change": {"furthest_move": "O by 0.41 Å", "bonds_broken": "1 Ga–O", "bonds_made": "1 In–O"}, "atoms_within_3.5_Å_xyz": "N 0.00 0.00 0.00; Ga -0.93 1.39 -0.99; In 0.05 -1.43 -1.52; In -1.48 -0.88 1.28; In 0.89 1.25 1.62; O -0.93 0.33 -2.59; O -2.60 1.08 -0.01; O -0.97 0.92 2.53; O -0.49 2.80 0.35; O 1.84 -0.57 2.12; O -0.99 -2.84 0.10; O 1.71 -0.84 -2.70; O 2.28 2.32 0.61; In 3.17 -1.00 0.67", "its_own_atoms'_wavenumbers_cm⁻¹": [663, 571, 466], "highest_filled_Kohn–Sham_level,_where_it's_over_the_valence_edge_and_lies_at_the_defect,_from_the_conduction_edge_eV": {"r²SCAN": -0.34, "HSE06": -1.16, "DD-PBE0": -1.89, "HISS": -1.94, "HSE06, relaxed": -1.22}, "formation_energy_eV": {"r²SCAN": 4.91, "HSE06": 4.64, "DD-PBE0": 4.33, "HISS": 4.38, "HSE06, relaxed": 4.6}, "of_which_the_images'_correction_in_r²SCAN_eV": 0.1, "to_add_for_a_free_energy_eV": {"against": "1 bar of N₂ and 0.2 bar of O₂", "100 °C": -0.05}}], "between_the_charges'_forms_in_r²SCAN_Å": {"+1 and 0": 1.4, "+1 and −1": 1.4, "0 and −1": 0.0}, "levels_from_the_conduction_edge_eV": {"(+1/−1)": {"r²SCAN": -0.13, "HSE06": -0.32, "DD-PBE0": -0.64, "HISS": -0.78, "HSE06, relaxed": -0.34}, "(+1/0)": {"r²SCAN": -0.3, "HSE06": -0.35, "DD-PBE0": -0.68, "HISS": -0.89, "HSE06, relaxed": -0.36}, "(0/−1)": {"r²SCAN": 0.04, "HSE06": -0.28, "DD-PBE0": -0.6, "HISS": -0.66, "HSE06, relaxed": -0.32}}, "those_levels_over_the_valence_edge_eV": {"(+1/−1)": {"r²SCAN": 1.26, "HSE06": 2.05, "DD-PBE0": 2.46, "HISS": 2.51, "HSE06, relaxed": 2.07}, "(+1/0)": {"r²SCAN": 1.09, "HSE06": 2.01, "DD-PBE0": 2.42, "HISS": 2.39, "HSE06, relaxed": 2.04}, "(0/−1)": {"r²SCAN": 1.43, "HSE06": 2.09, "DD-PBE0": 2.5, "HISS": 2.62, "HSE06, relaxed": 2.09}}, "correlation_energy_U,_the_second_electron's_level_less_the_first's_eV": {"r²SCAN": 0.34, "HSE06": 0.07, "DD-PBE0": 0.08, "HISS": 0.23, "HSE06, relaxed": 0.04}, "stablest_of_these_charges_at_the_conduction_edge,_before_any_hop": {"r²SCAN": "0", "HSE06": "−1", "DD-PBE0": "−1", "HISS": "−1", "HSE06, relaxed": "−1"}, "those_methods_agree_on_it": false, "formation_energy_of_this_site's_bare_vacancy,_before_any_settling_elsewhere,_by_charge_eV": {"+2": {"r²SCAN": 1.9, "HSE06": 1.75, "DD-PBE0": 2.39, "HISS": 2.45, "HSE06, relaxed": 1.79}}, "energy_of_filling_it_from_½N₂,_with_electrons_at_the_conduction_edge_eV": {"from charge +2 to −1": {"r²SCAN": 3.02, "HSE06": 2.89, "DD-PBE0": 1.94, "HISS": 1.93, "HSE06, relaxed": 2.81}}, "note_on_the_runs": "A run of rough relaxations has up to four, with the time of all and the steps of the longest.", "run_times": ["rough r²SCAN relaxations of a search, in our DFT code, 26 runs (180 atoms): 75 to 891 s each on 4 vCPUs (AMD EPYC, Intel Xeon).", "relaxations with a learned potential, and not DFT, 2 runs (180 atoms): 8 to 9 s each on one shared H100.", "r²SCAN relaxation and single point, in our DFT code, 5 runs (180 atoms): 277 to 670 s each on 8 vCPUs (AMD EPYC, Intel Xeon).", "single points in HSE06, DD-PBE0, HISS, with the search for lower states, in our DFT code, 3 runs (180 atoms): 66 to 134 s each on one H100.", "HSE06 relaxation and single point, in our DFT code, 3 runs (180 atoms): 26 to 49 s each on one H100.", "r²SCAN force constants by finite differences, in our DFT code, 3 runs (180 atoms): 303 to 554 s each on 8 vCPUs (AMD EPYC).", "the molecule N₂ in each method, with its modes, in our DFT code (2 atoms): 208 s on 8 vCPUs (AMD EPYC 9755).", "the molecule O₂ in each method, in our DFT code (2 atoms): 43 s on one H200.", "rough r²SCAN relaxations of a search, in our DFT code (180 atoms): 71 s on 8 vCPUs (AMD EPYC).", "single points in HSE06, DD-PBE0, HISS, with the search for lower states, in our DFT code (180 atoms): 37 s on one H200.", "HSE06 relaxation and single point, in our DFT code (180 atoms): 20 s on one H200.", "single points in r²SCAN, HSE06, DD-PBE0, HISS, with the search for lower states, in our DFT code (180 atoms): 144 s on one H200.", "single points in HSE06, with the search for lower states, in our DFT code (180 atoms): 40 s on one H200."]}